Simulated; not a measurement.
{"formula": "Mg3ZnSe4", "space_group": "P-43m", "property": "point defect", "of": {"defect": "F on Se's site"}, "method": {"name": "r²SCAN+rVV10 supercell at one k-point, searched from several starting structures in PBEsol, corrected for its size, and set against HSE06's band edges", "program": "VASP 6.6.1, with our DFT code for the band edges and the permittivity, and pydefect 0.10.1 for the correction", "known_error": "Twenty donors' levels were 0.15 eV from measured ones on average, but the seven deeper than 0.1 eV were 0.4 off and the worst 1.4; formation energies were 0.5 eV off for Schottky and Frenkel pairs, nearly all in halides, and a like calculation of neutral oxygen vacancies was 0.8 eV off."}, "notes": ["Charges from +1 to −1 were calculated, in a supercell of 48 atoms whose images lie 10.1 Å apart. There, at one mean-value k-point, away from Γ, VASP relaxed twelve defect structures with PBEsol, and then, with r²SCAN+rVV10, the best at each charge that the defect held. A relaxation stops, often at its first step in the second functional, once it is predicted to gain under 4 meV more in the first or 8 meV in the second, and that gain is counted. One that runs out of steps may have up to 50 meV left. The size correction (after Kumagai and Oba) uses a static permittivity of 7.3.", "The remaining notes are on the crystal's structure and ground state.", "The gap in r²SCAN+rVV10 is typically 20 to 30% too narrow, by our tests."], "caution": "Some of these results are doubtful; see the notes after them.", "structure": {"cell": {"a": 5.857}, "sites": [["Mg", "3c", 0, 0.5, 0.5], ["Zn", "1a", 0, 0, 0], ["Se", "4e", 0.2434, 0.2434, 0.2434]], "relaxed_in": "r²SCAN+rVV10", "starting_structure": "a calculated one from the Alexandria database"}, "values": {"host_band_gap_eV": 3.25, "stable_charges": [1, -1], "further_charges_may_be_stable": true, "transition_levels": [{"charges": "+1/-1", "above_valence_band_eV": 2.67, "below_conduction_band_eV": 0.58}], "formation_energy_with_fermi_level_at_valence_band_top_eV": {"+1": -0.37, "0": 2.37, "-1": 4.97}, "formation_energy_with_fermi_level_in_mid_gap_eV": 1.25, "growth_for_these_energies": {"favours_the_defect": "most", "chemical_potentials_from_elements_at_0_K_eV": {"F": -5.16, "Se": -1.66}, "in_equilibrium_with": ["the phases into which the crystal would decompose, in its place", "elemental Zn", "solid MgSe from the Materials Project", "solid ZnSe from the Materials Project", "solid MgF₂ from the Materials Project"]}, "capture_of_a_carrier": {"charge_before": -1, "captures": "hole", "zero_phonon_line_eV": 2.6, "relaxation_energy_eV": 1.05, "mean_phonon_energy_meV": 24, "huang_rhys_factor": 43.3, "classical_barrier_to_nonradiative_capture_eV": 0.57, "emission_peak_if_radiative_eV": 1.55, "emission_width_at_300_K_eV": 0.57}}, "ground_state": {"method": "r²SCAN+rVV10", "program": "our DFT code", "energy_above_hull_meV_per_atom": 31, "magnetic_order": "none"}, "notes_on_the_results": {"notes": ["Aligned by the mean electrostatic potential, HSE06's valence-band top lies 0.34 eV below r²SCAN+rVV10's, and its conduction-band bottom 0.13 eV above r²SCAN+rVV10's, whose gap is 2.78 eV with the supercell's settings. Unless it is said below, a deep level stays put while those edges move, so its depth changes by that edge's shift.", "The level (+1/−1) takes more than one electron at once, but there the charge 0 lies 0.07 eV higher, so near that a negative U isn't shown.", "At a charge of +1, it has 3 Mg at 2.13 Å, where Se had 1 Zn at 2.47 Å and 3 Mg at 2.56 Å (of which 1 Zn is now 3.97 Å away), and lies 0.7 Å off the site, and one Zn atom has moved 0.8 Å away from the defect's site. At a charge of −1, it has 3 Mg at 1.98 to 2.13 Å, where Se had 1 Zn at 2.47 Å and 3 Mg at 2.56 Å (of which 1 Zn is now 3.14 Å away), and lies 1.3 Å off the site, and one Zn atom has moved 0.7 Å towards the defect's site.", "These energies put the crystal 31 meV per atom above its competing phases of other formulas, so it is taken as level with them, which narrows the chemical potentials' range or fixes them.", "At a charge of −1 the defect can capture a hole from the valence-band top, which frees 2.60 eV. The atoms then move, by 7.1 amu^½ Å in mass-weighted distance, and give 1.05 eV to phonons, so the emission peaks at 1.55 eV. Of that relaxation, 0.12 eV is the correction for the cell's size, mostly for the ions' polarisation beyond it. The motion and its forces are only those within the cell. By the forces that set off that motion, the phonons' mean energy is 24 meV, and so the Huang–Rhys factor is 43. That makes the band 0.38 eV wide at half its height in the cold, and 0.57 eV at 300 K. The two states' parabolas cross 0.57 eV up, which is the classical barrier to capture without light. Any error in HSE06's gap passes into these energies. This capture is at the level (0/−1), 2.60 eV above the valence-band top and 0.65 eV below the conduction-band bottom. That isn't among the levels above, since the state at a charge of 0 misses being stable by 0.07 eV where it comes nearest. In that state, with one unpaired electron and 44% of the atoms' spin on one Zn, it has 3 Mg at 2.08 Å, where Se had 1 Zn at 2.47 Å and 3 Mg at 2.56 Å (of which 1 Zn is now 3.38 Å away), and lies 0.9 Å off the site. Stiff modes rule the phonons' mean energy, so the Huang–Rhys factor is a lower bound. In our tests in GaN, this method's emission peaks were 0.15 to 0.9 eV too low.", "F₂ is taken as no richer than at 1000 K and 1 bar, and all else is at 0 K. With the Fermi level less than 0.37 eV above the valence-band top its energy is below zero, so it would form until it had pushed the Fermi level back.", "Only the nearest neighbours are listed, so longer bonds may be left out. HSE06 often makes so wide a gap too narrow, by a few tenths of an eV or, in the widest, by over 2 eV, so levels may lie further from one edge or both than is given, and one just inside the true gap may be missed. The edges' error also passes into the formation energies of charged states, and of those with a shallow or localised carrier."]}, "run_times": {"this_property": ["Our DFT code, r²SCAN single point, 2 runs (8 atoms): 7 s (54 k-points) and 27 s (256 k-points) on 4 vCPUs.", "Our DFT code, r²SCAN single point with band energies, 3 runs (8 atoms): from 4 s (54 k-points, bands at 2 k-points) to 9 s (54 k-points, bands at 19 k-points) on 4 vCPUs, summing to 21 s.", "Our DFT code, HSE06 single point (8 atoms, 54 k-points): 9 s on 16 vCPUs (AMD EPYC).", "Our DFT code, r²SCAN DFPT Γ-point phonons, permittivity and Born charges with their ground state (8 atoms, 5×5×5 k-mesh, further k-points of its own for the field's response): 71 s on 4 vCPUs (Intel Xeon 6975P-C).", "pydefect, finite-size charge corrections, 15 runs: 2 to 3 s each on 4 vCPUs, summing to 31 s.", "Its runs, timed or not, include those on the perfect crystal, and any on an element, but not those behind its hull of competing phases."]}}